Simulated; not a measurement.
{"formula": "AlPSe4", "space_group": "P222", "property": "electric field gradients and quadrupole couplings", "method": {"name": "r²SCAN+rVV10", "program": "dft", "known_error": "In our tests on 74 crystals, 83 quadrupole couplings of various elements lay typically 10% from the measured ones, and within 25% four times in five, though small ones can be far off."}, "notes": ["The gradients are for atoms at rest. Vzz is the tensor's principal value of largest size. A coupling is the size of eQVzz/h, for the isotope's tabulated quadrupole moment Q (Stone, IAEA, INDC(NDS)-0833, 2021). A site's number counts its element's sites in the structure's order.", "The remaining notes are on the crystal's structure and ground state.", "The gap in r²SCAN+rVV10 is typically 20 to 30% too narrow, by our tests."], "caution": "Some of these results are doubtful; see the notes after them.", "structure": {"cell": {"a": 5.997, "b": 5.991, "c": 9.444}, "sites": [["Al", "1a", 0, 0, 0], ["Al", "1f", 0.5, 0, 0.5], ["P", "1b", 0.5, 0, 0], ["P", "1h", 0.5, 0.5, 0.5], ["Se", "4u", 0.2697, 0.2148, 0.8743], ["Se", "4u", 0.2806, 0.2711, 0.3775]], "relaxed_in": "r²SCAN+rVV10", "starting_structure": "a calculated one from the Alexandria database"}, "values": {"sites": {"Al1": {"Vzz_1e21_V_per_m2": -0.87, "asymmetry": 0.88, "Vzz_axis": "along a", "isotope": "27Al", "quadrupole_coupling_size_MHz": 3.1, "highest_NQR_line_MHz": 0.836}, "Al2": {"Vzz_1e21_V_per_m2": 0.88, "asymmetry": 0.91, "Vzz_axis": "along c", "isotope": "27Al", "quadrupole_coupling_size_MHz": 3.13, "highest_NQR_line_MHz": 0.839}, "P1": {"Vzz_1e21_V_per_m2": 0.75, "asymmetry": 0.34}, "P2": {"Vzz_1e21_V_per_m2": 0.57, "asymmetry": 0.51}, "Se1": {"Vzz_1e21_V_per_m2": 45.3, "asymmetry": 0.45}, "Se2": {"Vzz_1e21_V_per_m2": 44.9, "asymmetry": 0.56}}}, "ground_state": {"method": "r²SCAN+rVV10", "program": "dft", "energy_above_hull_meV_per_atom": 31, "magnetic_order": "none"}, "notes_on_the_results": {"notes": ["By Löwdin's projections, Al1's p orbital along the axis of Vzz holds 0.54 electrons, and the two across it 0.57 each on average; Al2's p orbital along the axis of Vzz holds 0.55 electrons, and the two across it 0.55 each on average. These counts move charge from anions to cations, so they compare only between sites with like neighbours, and to about 0.03 electron. In our tests an imbalance of under 0.2 electron followed the gradient poorly.", "Where the asymmetry is near 1, Vzz's sign and axis say little.", "The remaining notes are on the crystal's structure and ground state.", "The crystal lies 31 meV per atom above another structure of this formula, one built by analogy with a form of AlPS₄, in space group P-42c."]}, "run_times": {"this_property": ["r²SCAN+rVV10 single point with electric field gradients (12 atoms, 120 k-points): 45 s on 4 vCPUs (Intel Xeon).", "r²SCAN+rVV10 single point (12 atoms, 120 k-points): 69 s on 4 vCPUs (Intel Xeon).", "Together these used 7.6 vCPU-minutes."]}}